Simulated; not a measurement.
{"formula": "Y2RuGe2", "space_group": "C2/m", "property": "electric field gradients and quadrupole couplings", "method": {"name": "r²SCAN", "program": "dft", "known_error": "In our tests on 74 crystals, none a known magnet or with a U, 83 quadrupole couplings lay typically 10% from the measured ones, but small ones can be far off, and in four salts with nearly degenerate d orbitals Fe's Mössbauer splittings were mostly 1.6 to 3 times too large."}, "notes": ["The gradients are for atoms at rest. Vzz is the tensor's principal value of largest size. A coupling is the size of eQVzz/h, for the isotope's tabulated quadrupole moment Q (Stone, IAEA, INDC(NDS)-0833, 2021). A site's number counts its element's sites in the structure's order.", "The gradients are those of the magnetic state, whose order, uneven filling of the orbitals or slight distortion can give a site a gradient or an asymmetry that the structure's symmetry forbids. Where it makes a site's atoms differ, the largest is given. An NQR line leaves out the hyperfine field of that order, which would split it."], "caution": "Some of these results are doubtful; see the notes after them.", "structure": {"cell": {"a": 10.766, "b": 4.279, "c": 10.181, "beta": 118.37}, "sites": [["Y", "4i", 0.0005, 0, 0.1727], ["Y", "4i", 0.1841, 0, 0.6111], ["Ru", "4i", 0.2707, 0, 0.1278], ["Ge", "4i", 0.3532, 0, 0.9353], ["Ge", "4i", 0.4893, 0, 0.6247]], "relaxed_in": "r²SCAN", "starting_structure": "a calculated one from the Materials Project"}, "values": {"sites": {"Y1": {"Vzz_1e21_V_per_m2": -4.42, "asymmetry": 0.07}, "Y2": {"Vzz_1e21_V_per_m2": -4.12, "asymmetry": 0.46}, "Ru": {"Vzz_1e21_V_per_m2": 5.27, "asymmetry": 0.82, "isotope": "101Ru", "quadrupole_coupling_size_MHz": 58.6, "highest_NQR_line_MHz": 16.0}, "Ge1": {"Vzz_1e21_V_per_m2": -8.36, "asymmetry": 0.85, "Vzz_axis": "along b", "isotope": "73Ge", "quadrupole_coupling_size_MHz": 39.6, "highest_NQR_line_MHz": 6.2}, "Ge2": {"Vzz_1e21_V_per_m2": 9.29, "asymmetry": 0.31, "Vzz_axis": "towards a neighbouring Ge", "isotope": "73Ge", "quadrupole_coupling_size_MHz": 44.0, "highest_NQR_line_MHz": 7.28}}}, "ground_state": {"method": "r²SCAN", "program": "dft", "energy_above_hull_meV_per_atom": 1, "magnetic_order": "ferromagnetic", "kind_of_order_is_decided_in_this_method": false}, "notes_on_the_results": {"notes": ["By Löwdin's projections, Ge1's p orbital along the axis of Vzz holds 1.05 electrons, and the two across it 0.96 each on average; Ge2's p orbital along the axis of Vzz holds 0.91 electrons, and the two across it 1.14 each on average. These counts move charge from anions to cations, so they compare only between sites with like neighbours, and to about 0.03 electron. In our tests such counts followed large changes of a gradient, but not always those of about 10%.", "At Y1, Y2 and Ru, a coarser mesh of k-points may change the gradient by up to a quarter, or by 0.04 × 10²¹ V/m² where it is small.", "Where the asymmetry is near 1, Vzz's sign and axis say little.", "The remaining notes are on the crystal's structure and ground state.", "The magnetic order is undecided, since the lowest states are too close to rank with confidence. DFT often gives a metal weak moments that the real one lacks, so this one's may not be real."]}, "run_times": {"this_property": ["r²SCAN single point with electric field gradients, 2 runs (10 atoms, spin-polarised): 94 s (900 k-points) and 2.9 min (2,160 k-points) on 16 vCPUs (AMD EPYC).", "r²SCAN single point (10 atoms, 480 k-points, spin-polarised): 64 s on 16 vCPUs (AMD EPYC).", "Together these used 89 vCPU-minutes."]}}